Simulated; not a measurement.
{"formula": "Cr7Se8", "space_group": "C2/m", "property": "magnetocrystalline anisotropy and orbital moments", "method": {"name": "r²SCAN with spin–orbit coupling, in the projected form, by second variation, summed by tetrahedra, without the spins' canting", "program": "dft", "known_error": "On 20 ferromagnetic metals in our tests, given their measured structures and orders, it had the measured easy direction for 16 and the anisotropy constant within a factor of two for 10, but another order can reverse its sign. r²SCAN has no unique form for spins that can tilt. On 60 random magnets with small cells, in the DFT code but with smearing, older PAW data and coarser k-meshes, the spin–orbit part in its multicollinear form, which we trust less, differed from the projected form's by a median of 21%, and had the other sign for 6."}, "notes": ["The anisotropy field is 2K/M, the magnetic hardness is √(K/μ₀M²), and the bound on the energy product is for a coercivity as large as that field.", "The anisotropy is for 0 K, and includes the dipolar energy. We haven't tested the orbital moments against measurements.", "An element's sites are numbered as they come in the structure.", "The remaining notes are on the crystal's structure and ground state.", "Without a U, r²SCAN can turn an insulating sulfide or selenide with moments into a metal, as r²SCAN did GaV₄S₈ in our tests, though most such metals had no gap in HSE06 either.", "r²SCAN can give a metal moments that are too large, or that the real one lacks, and can choose the wrong order.", "r²SCAN's large moments on Cr made several metals' volumes over 5% too large in our tests.", "r²SCAN puts the magnetic metals Cr, Fe and Co too low in energy beside many of their compounds, so this crystal's energy above the hull may be too high."], "caution": "The crystal's structure or ground state is in some doubt; see the notes after the results.", "values": {"anisotropy_constant_MJ_per_m3": 0.14, "anisotropy_energy_meV_per_magnetic_atom": 0.036, "easy_axis": "[1 0 0.19]", "hard_axis": "[0.44 0 1]", "direction_is_clear_of_the_k_point_error": true, "anisotropy_field_T": 0.34, "magnetic_hardness_parameter": 0.41, "bound_on_the_energy_product_kJ_per_m3": 186, "spin_magnetisation_T": 1.03, "orbital_moments_μB": {"spins along [1 0 0.19]": {"Cr1": -0.007, "Cr2": -0.005, "Cr3": -0.002, "Cr4": -0.004, "Se1": 0.008, "Se2": 0.009, "Se3": 0.008}, "spins along b": {"Cr1": -0.003, "Cr2": -0.003, "Cr3": -0.001, "Cr4": -0.003, "Se1": 0.007, "Se2": 0.009, "Se3": 0.007}}}, "structure": {"cell": {"a": 12.222, "b": 7.474, "c": 8.829, "beta": 133.06}, "sites": [["Cr", "2a", 0, 0, 0], ["Cr", "4f", 0.25, 0.25, 0.5], ["Cr", "4h", 0, 0.2678, 0.5], ["Cr", "4i", 0.2647, 0, 0.0073], ["Se", "4i", 0.0349, 0, 0.3317], ["Se", "4i", 0.4522, 0, 0.6666], ["Se", "8j", 0.2162, 0.2428, 0.1693]], "relaxed_in": "r²SCAN", "starting_structure": "a measured one from the Crystallography Open Database"}, "ground_state": {"method": "r²SCAN", "program": "dft", "energy_above_hull_meV_per_atom": 9, "magnetic_order": "ferromagnetic"}, "notes_on_the_results": {"notes": ["Spin–orbit coupling is added to the collinear state by second variation. In r²SCAN the spin moments within atomic spheres are Cr1 3.61, Cr2 3.59, Cr3 3.41, Cr4 3.41, Se1 −0.11, Se2 −0.13, Se3 −0.13 μB.", "The easiest direction is [1 0 0.19]. Spins along b cost 0.0364 meV per magnetic atom more, and along [0.44 0 1], the hardest, 0.0456. The barrier between the first two is K = 0.138 MJ/m³, to within about 0.017 from the k-points and how they are summed.", "In meV per magnetic atom, the energy along b less that along [1 0 0.19] is made of +0.0177 from spin–orbit coupling in second variation with smearing, −0.0026 from removing the smearing and +0.0212 from the dipolar fields between the atoms (without a sample's shape). Half the change in each element's spin–orbit energy is Cr −0.0200, Se +0.0366. That splits what two elements cause together equally between them, and would add up to the first part if second order were exact.", "Orbital moments are means over a site's atoms, projected on orthogonalised (Löwdin) atomic orbitals, in second variation, and positive where parallel to the atom's spin.", "The dipolar part is summed over the spin density of the run without spin–orbit coupling. It leaves out each atom's field on itself, taking an atom to be all the points that lie nearest to it. With touching spheres as the atoms, it would be +0.0208 meV per magnetic atom, in place of +0.0212.", "In its projected form, r²SCAN sees the spin density only along the direction that is being tested, so a tilt of the spins away from that direction has no exchange field. Symmetry lets the spins cant when they lie along some of these directions. The projected form leaves out the energy of that canting, which can exceed the whole anisotropy, and reverse its sign.", "The finest k-mesh has 1,080 points. The directions' energies are summed on it by tetrahedra, which have no smearing but converge more slowly with the k-mesh. The density, the spin and orbital moments and the elements' shares have a Gaussian smearing of 0.1 eV. The PAW data and the cutoff, of 528 eV, are the defaults of the DFT code.", "The remaining notes are on the crystal's structure and ground state.", "Its volume ends 5% larger than in the measured structure from which it began, which is beyond the usual error."]}, "run_times": {"this_property": ["r²SCAN single point (15 atoms, 135 k-points, spin-polarised): 28 s on 8 vCPUs (Intel Xeon).", "NumPy and SciPy, dipolar sum over the spin density: 5 s on 8 vCPUs (Intel Xeon).", "r²SCAN single point with force-theorem magnetic anisotropy, continued from the converged state (15 atoms, 135 k-points, 1,080-point k-mesh for the non-self-consistent bands, spin-polarised): 4.8 min on 8 vCPUs (Intel Xeon).", "Together these used 43 vCPU-minutes."]}}